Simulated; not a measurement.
{"formula": "CaZnF4", "space_group": "I4_1/a", "property": "surface energy and band edges", "of": {"face": "(1 0 1)", "termination": "F, with Zn at 0.43 Å beneath it as cut"}, "method": {"name": "r²SCAN on a slab", "program": "dft"}, "notes": ["The cut breaks 6.2 Ca–F (2.32 Å) and 6.2 Zn–F (1.93 Å) bonds per nm², for the two new faces together.", "The slab is bare and stoichiometric. A learned potential (PET-OMat) chose its cut and starting positions, from which r²SCAN relaxed it.", "The remaining notes are on the crystal's structure and ground state.", "The gap of a halide in r²SCAN is typically 25 to 35% too narrow, by our tests."], "caution": "Some of these results are doubtful; see the notes after them.", "structure": {"origin_choice": 2, "cell": {"a": 5.256, "c": 10.988}, "sites": [["Ca", "4a", 0, 0.25, 0.125], ["Zn", "4b", 0, 0.25, 0.625], ["F", "16f", 0.1795, 0.0095, 0.2857]], "relaxed_in": "r²SCAN", "starting_structure": "a measured one from the Crystallography Open Database", "slab": {"atoms": 36, "thickness_A": 14.2, "surface_cell": {"a": 5.26, "b": 6.63, "gamma": 113.3}}}, "values": {"surface_energy_J_per_m2": null, "ionisation_energy_eV": null, "electron_affinity_eV": null}, "ground_state": {"method": "r²SCAN", "program": "dft", "energy_above_hull_meV_per_atom": 13, "magnetic_order": "none"}, "notes_on_the_results": {"notes": ["More than 3.5 Å below the face, neighbouring atoms move 0.5 Å against each other as the slab relaxes, so it may no longer be a piece of this crystal. So its figures are unreliable, and none is given as a value.", "The remaining notes are on the crystal's structure and ground state.", "Learned potentials relaxed some other structures of this formula and put them higher, and DFT didn't calculate them, so one may still be lower."], "on_the_method": {"known_error": "None applies, since it gives no value."}}, "run_times": {"this_property": ["The learned potential PET-OMat, first guess at the structure, which DFT may not use (12 atoms): 9 s on 4 vCPUs (AMD EPYC).", "The learned potential PET-OMat, screening and relaxations of candidate slabs, 3 runs (at most 128 atoms): from 78 s (1 face) to 7.5 min (13 faces) on 16 vCPUs, summing to 10 min.", "r²SCAN relaxation in a fixed cell, 7 runs (cell with vacuum): from 12 s (24 atoms, 16 k-points, 5 steps) to 34 s (60 atoms, 12 k-points, 7 steps) on 16 vCPUs (AMD EPYC), summing to 2.7 min.", "r²SCAN single point, 7 runs: from 9 s (12 atoms, 80 k-points) to 29 s (48 atoms, 4 k-points, cell with vacuum) on 4 vCPUs (AMD EPYC), summing to 1.9 min.", "r²SCAN single point, 6 runs (cell with vacuum): from 8 s (36 atoms, 16 k-points) to 28 s (60 atoms, 16 k-points) on 16 vCPUs (AMD EPYC), summing to 1.8 min.", "r²SCAN single point with band energies, 3 runs (cell with vacuum): from 38 s (36 atoms, 16 k-points, bands at 38 k-points) to 80 s (72 atoms, 12 k-points, bands at 20 k-points) on 16 vCPUs (AMD EPYC), summing to 3.0 min.", "r²SCAN single point with band energies, 2 runs (12 atoms, bands at 1 k-point): 6 s (4×4×4 k-mesh) and 7 s (32 k-points) on 4 vCPUs (AMD EPYC).", "HSE06 single point (12 atoms, 32 k-points): 8 s on 16 vCPUs (AMD EPYC).", "HSE06 single point, 3 runs (cell with vacuum): from 1.7 min (24 atoms, 9 k-points) to 13 min (48 atoms, 4 k-points) on 16 vCPUs (AMD EPYC), summing to 20 min.", "Together these used 10 vCPU-hours.", "These runs were for 4 cuts of its faces together."]}}